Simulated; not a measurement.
{"formula": "MgO2", "space_group": "Pa-3", "property": "quasiparticle band gap", "method": {"name": "G₀W₀ from r²SCAN, without phonons or spin–orbit coupling", "program": "dft", "known_error": "In our tests on 11 crystals to which it gave over 7 eV, G₀W₀ from r²SCAN missed the measured band gap by 0.45 eV on average and by up to 0.9, and was too wide in all five oxides and too narrow in three of four fluorides."}, "notes": ["Excitons absorb light below this gap: by some tens of meV in a covalent semiconductor, by up to several tenths of an eV in an oxide, and by 1 to 4 eV where molecular ions or separate groups, such as NO₂⁻ or VO₄³⁻, hold them.", "The DFT code gives the quasiparticle levels, and our own scripts extrapolate them in plane waves and k-points and interpolate them onto a denser mesh of k-points.", "Coordinates of k are in the reciprocal axes of the conventional cell."], "values": {"band_gap_eV": 8.15, "gap_type": "indirect", "valence_top_at": "Γ", "conduction_bottom_at": "near k = (0.22, 0.22, 0.22)", "least_direct_gap_eV": 8.29, "least_direct_gap_at": "near k = (0.39, 0, 0)", "numerical_error_eV": 0.07, "quasiparticle_weight_at_valence_top": 0.8, "quasiparticle_weight_at_conduction_bottom": 0.82, "gap_between_the_same_states_in_r²SCAN_eV": 4.69, "gap_between_the_same_states_with_bare_exchange_eV": 16.7}, "measured": ["Measured on MgO2 (Pa-3): optical gap 4.41 eV (nanostructure, UV-Vis absorption)."], "structure": {"cell": {"a": 4.834}, "sites": [["Mg", "4a", 0, 0, 0], ["O", "8c", 0.4112, 0.4112, 0.4112]], "relaxed_in": "r²SCAN", "starting_structure": "a calculated one from the Materials Project"}, "ground_state": {"method": "r²SCAN", "program": "dft", "energy_above_hull_meV_per_atom": 121, "band_gap_eV": 4.69, "magnetic_order": "none"}, "notes_on_the_results": {"notes": ["On 64 k-points, with the screening and the empty bands cut off at 100 eV, G₀W₀'s gap is an unconverged 7.94 eV. Extrapolating the mesh, from 16 and 64 points, changes that by 0.00 eV. Extrapolating the basis, by runs with harder PAW files and cutoffs of up to 400 eV on a coarser mesh, and by a remainder that is fitted to higher cutoffs in small cells, changes it by +0.21 eV. An edge lies between the mesh's points, where the correction is interpolated. The numerical error is about ±0.07 eV, mostly from the basis.", "Leaving out phonons usually makes so wide a gap wider than the real one, but G₀W₀ itself can fall short here, and the two errors then partly cancel: against measured gaps with the phonons' narrowing removed, G₀W₀ from r²SCAN was 0.3 eV too narrow in MgO and 0.9 in LiF."]}, "run_times": {"this_property": ["G₀W₀@r²SCAN quasiparticle energies with their ground state, 5 runs (12 atoms): from 5 s (4 k-points, 301 bands, 100 eV screening cutoff) to 22 s (4×4×4 k-mesh, 301 bands, 100 eV screening cutoff) on 4 vCPUs (AMD EPYC), summing to 70 s.", "G₀W₀@r²SCAN quasiparticle energies with their ground state (12 atoms, 4 k-points, 2,096 bands, 400 eV screening cutoff): 22 s on 16 vCPUs (AMD EPYC).", "r²SCAN single point with band energies (12 atoms, 5×5×5 k-mesh, bands at 6 k-points): 7 s on 4 vCPUs (AMD EPYC).", "Together these used 11 vCPU-minutes."]}}